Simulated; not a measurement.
{"subject": "Diffusion of Cl as an interstitial along the (11-21) twin boundary of TaN (WC type)", "series": ["Interstitials diffusing along the (11-21) twin boundary of TaN (WC type), in which the moving element changes", "Diffusion of Cl as an interstitial along grain boundaries of TaN (WC type), in which the boundary changes"], "method": "Plane-wave PAW r²SCAN, at a cutoff of 510 eV, with no spin–orbit coupling, zero-point energy, tunnelling or entropy. The periodic cell has 176 sites and one defect, 8.2 Å from its images. Its size is fixed, as are the atoms at its second boundary, 14.7 Å away. The perfect crystal's cell has 128 sites, and meshes that are about as dense. The perfect crystal's lowest form was also relaxed in r²SCAN in a cell of 432 sites. That changes its lowest energy by -0.23 eV in r²SCAN, and the segregation energies count from there. PBEsol and RPBE take r²SCAN's change. The perfect crystal's barriers are still the smaller cell's. A learned potential proposed the defect's forms and the hops between them, some of several atoms at once, within about 4.5 Å of the boundary. An optimiser of ours then relaxed on r²SCAN's forces the forms that might be lowest, and the forms and saddles of the lowest routes, aiming at 0.03 eV/Å, on 6 k-points and with a Gaussian smearing of 0.25 eV. Those runs had no spin. For some lesser hop it found only a path that stays under the route's top, and no saddle. Hops in which atoms pass from site to site in a ring round the cell were left out. Each relaxed hop was traced from end to end, in steps that move no atom by more than about 1 Å, so a short one may have no points but its ends and its top. No frequencies were calculated. Each energy is a single point on 31 k-points, with a search for lower electronic states, extrapolated from a smearing of 0.15 eV. There the program solves a few k-points and interpolates to the rest, and the search's trials take a coarser mesh. The other methods are such single points on r²SCAN's deciding structures, on 31 k-points, scaled to their own volume of TaN: PBEsol (480 eV, lengths × 0.9954) and RPBE (480 eV, lengths × 1.0098). Lengths, charges and moments are r²SCAN's. A route is a chain of hops that carries Cl on without end, at least partly along the named direction, and its migration barrier is its highest point over that defect's lowest form. Each migration barrier counts from the lowest state in its own cell, so where the boundary binds the mover it can have a higher one than the crystal and still carry more.", "known_errors": "In random cases without a gap, a second search, twice as hard and on another potential, changed the easiest direction's value by 0.03 eV on average (2% of the mean value), and by over 0.1 eV in 4 of 32, and the other direction's by 0.02 eV on average (1% of the mean value), and by over 0.1 eV in 3 of 32. In tests, mostly of metals' grain boundaries, a new search in a cell of about twice the area changed the easiest direction's value by 0.15 eV on average (8% of the mean value), and by over 0.1 eV in 7 of 12, and the other direction's by 0.13 eV on average (6% of the mean value), and by over 0.1 eV in 3 of 11. One ordered boundary or interface at 0 K isn't a real one, which is more disordered and has many routes. ", "lab_check": "Too few measurements could be compared to pass or fail our migration barriers in conducting compounds. The mean error of r²SCAN was 1.56 eV for 3 loosely measured activation energies of guests in films of TiN (205% of their size, with all of ours too high). Such measurements disagree widely, and a film may have open gaps between its grains.", "clean_boundary": {"method": "r²SCAN", "crystal": "WC type", "disorientation_deg": 78.97, "energy_J_m2": 2.446, "excess_volume_A": 0.28, "roomiest_hole_radius_A": 1.85, "roomiest_hole_radius_in_the_bulk_A": 1.84, "repeat_in_coincidence_cells": 1, "found_by": "A search of 649 trials on interatomic potentials, ranked by the learned PET-MAD, varied the grains' slide, the boundary's number of atoms and its repeat, at the crystal's composition. r²SCAN relaxed the lowest candidates, and this is the lowest of those that ended soundly, or the simplest that ties with it."}, "doubts": ["Some of these results are doubtful; see the notes after them."], "in_the_perfect_crystal": [{"defect": "Cl as an interstitial", "searched": {"PET-MAD": {"starts": 33, "forms": 4, "paths": 161}, "r²SCAN": {"forms": 2, "paths": 2, "further_tops_looked_at": 1}}, "forms": [{"form": "A", "Cl": {"neighbours_A": {"Ta": [2.24, 2.33, 2.34, 2.34, 2.49, 2.49], "N": [2.3]}, "next_atom_beyond_those_A": 2.83, "Voronoi_volume_A3": 11.8, "Bader_charge_e": -0.95}, "antisites": ["Cl on N"], "atoms_between_sites": ["N"], "host_atoms_well_off_their_sites": 1, "over_the_lowest_form_eV": {"r²SCAN": 0.0}}, {"form": "B", "Cl": {"neighbours_A": {"Ta": [2.14, 2.14, 2.14], "N": [2.18, 2.18, 2.18]}, "next_atom_beyond_those_A": 2.76, "Voronoi_volume_A3": 9.7, "Bader_charge_e": -0.73}, "over_the_lowest_form_eV": {"r²SCAN": 2.86}}], "main_hops": [{"hop": 1, "between_forms": ["B", "B"], "atoms_that_move_A": [["Cl", 1.43]], "Cl_at_the_top": {"neighbours_A": {"Ta": [2.09, 2.09, 2.09], "N": [2.41, 2.41, 2.41, 2.41, 2.41, 2.41]}, "next_atom_beyond_those_A": 3.35, "Voronoi_volume_A3": 9.6, "Bader_charge_e": -0.59}, "top_over_its_two_ends_eV": {"r²SCAN": [0.25, 0.25]}, "top_over_the_lowest_form_eV": {"r²SCAN": 3.11}}, {"hop": 2, "between_forms": ["B", "B"], "atoms_that_move_A": [["Cl", 1.45]], "Cl_at_the_top": {"neighbours_A": {"N": [2.1, 2.11, 2.12], "Ta": [2.3, 2.3, 2.32, 2.32, 2.33, 2.33]}, "next_atom_beyond_those_A": 3.28, "Voronoi_volume_A3": 9.1, "Bader_charge_e": -1.01}, "top_over_its_two_ends_eV": {"r²SCAN": [1.32, 1.32]}, "top_over_the_lowest_form_eV": {"r²SCAN": 4.17}}], "lowest_route_in_any_direction": {"hops_in_a_repeat": 2, "repeat_A": 2.88, "highest_hop": 2, "migration_barrier_eV": {"r²SCAN": 4.17, "PBEsol": 3.6, "RPBE": 3.66}}}], "at_the_boundary": [{"defect": "Cl as an interstitial", "searched": {"PET-MAD": {"starts": 101, "forms": 69, "paths": 1412}, "r²SCAN": {"forms": 24, "paths": 22, "further_tops_looked_at": 67}}, "forms": [{"form": "A", "Cl": {"height_A": 1.32, "neighbours_A": {"N": [2.23, 2.74], "Ta": [2.26, 2.4, 2.44, 2.57, 2.7]}, "next_atom_beyond_those_A": 2.83, "Voronoi_volume_A3": 13.1, "Bader_charge_e": -0.79}, "antisites": ["Cl on N"], "atoms_between_sites": ["N", "Ta"], "host_atoms_well_off_their_sites": 2, "over_the_lowest_form_eV": {"r²SCAN": 0.0}}, {"form": "B", "Cl": {"height_A": 0.07, "neighbours_A": {"Ta": [2.45, 2.52, 2.53, 2.53, 2.6, 2.75], "N": [2.91, 3.02, 3.07, 3.1]}, "next_atom_beyond_those_A": 3.14, "Voronoi_volume_A3": 15.6, "Bader_charge_e": -0.91}, "antisites": ["Cl on N"], "atoms_between_sites": ["N", "Ta", "Ta"], "host_atoms_well_off_their_sites": 3, "over_the_lowest_form_eV": {"r²SCAN": 0.36}}, {"form": "C", "Cl": {"height_A": 0.02, "neighbours_A": {"Ta": [2.36, 2.36, 2.45, 2.48, 2.56, 2.66], "N": [2.63, 2.87, 2.94]}, "next_atom_beyond_those_A": 3.05, "Voronoi_volume_A3": 13.6, "Bader_charge_e": -0.92}, "antisites": ["Cl on N"], "atoms_between_sites": ["N"], "host_atoms_well_off_their_sites": 1, "over_the_lowest_form_eV": {"r²SCAN": 0.87}}, {"form": "D", "Cl": {"height_A": 0.66, "neighbours_A": {"N": [2.15], "Ta": [2.2, 2.21, 2.35]}, "next_atom_beyond_those_A": 2.64, "Voronoi_volume_A3": 12.8, "Bader_charge_e": -0.7}, "atoms_between_sites": ["Cl", "Ta"], "host_atoms_well_off_their_sites": 1, "over_the_lowest_form_eV": {"r²SCAN": 1.68}}, {"form": "E", "Cl": {"height_A": 0.0, "neighbours_A": {"Ta": [2.25, 2.25], "N": [2.35, 2.35]}, "next_atom_beyond_those_A": 2.73, "Voronoi_volume_A3": 13.3, "Bader_charge_e": -0.69}, "atoms_between_sites": ["Cl", "Ta", "Ta"], "host_atoms_well_off_their_sites": 2, "over_the_lowest_form_eV": {"r²SCAN": 1.97}}, {"form": "F", "Cl": {"height_A": 0.02, "neighbours_A": {"Ta": [2.42, 2.46, 2.5, 2.5, 2.58, 2.59]}, "next_atom_beyond_those_A": 2.92, "Voronoi_volume_A3": 14.5, "Bader_charge_e": -0.92, "moment_muB": 0.0}, "antisites": ["Cl on N"], "atoms_between_sites": ["N", "Ta", "Ta", "Ta"], "host_atoms_well_off_their_sites": 4, "over_the_lowest_form_eV": {"r²SCAN": 2.15}}, {"form": "G", "Cl": {"height_A": 0.03, "neighbours_A": {"N": [2.15, 2.26, 2.38], "Ta": [2.23, 2.39, 2.4, 2.48]}, "next_atom_beyond_those_A": 3.09, "Voronoi_volume_A3": 12.0, "Bader_charge_e": -0.81}, "atoms_between_sites": ["Cl", "Ta"], "host_atoms_well_off_their_sites": 1, "over_the_lowest_form_eV": {"r²SCAN": 2.34}}, {"form": "H", "Cl": {"height_A": 0.03, "neighbours_A": {"N": [2.22, 2.62], "Ta": [2.23, 2.45, 2.66]}, "next_atom_beyond_those_A": 2.79, "Voronoi_volume_A3": 14.2, "Bader_charge_e": -0.72}, "atoms_between_sites": ["Cl", "N", "Ta", "Ta"], "host_atoms_well_off_their_sites": 2, "over_the_lowest_form_eV": {"r²SCAN": 2.96}}], "main_hops": [{"hop": 1, "between_forms": ["B", "F"], "atoms_that_move_A": [["N", 1.19], ["Ta", 0.84]], "N_at_the_top": {"height_A": 0.17, "neighbours_A": {"Ta": [1.94, 1.97, 2.03]}, "next_atom_beyond_those_A": 2.42, "Voronoi_volume_A3": 10.9, "Bader_charge_e": -1.54}, "top_over_its_two_ends_eV": {"r²SCAN": [1.84, 0.04]}, "top_over_the_lowest_form_eV": {"r²SCAN": 2.19}}, {"hop": 2, "between_forms": ["G", "D"], "atoms_that_move_A": [["Cl", 1.13]], "Cl_at_the_top": {"height_A": 0.26, "neighbours_A": {"N": [2.04, 2.35, 2.48], "Ta": [2.21, 2.33, 2.62]}, "next_atom_beyond_those_A": 2.72, "Voronoi_volume_A3": 12.6, "Bader_charge_e": -0.73}, "top_over_its_two_ends_eV": {"r²SCAN": [0.15, 0.8]}, "top_over_the_lowest_form_eV": {"r²SCAN": 2.49}}, {"hop": 3, "between_forms": ["E", "D"], "atoms_that_move_A": [["Ta", 1.18]], "Ta_at_the_top": {"height_A": 0.68, "neighbours_A": {"N": [2.03, 2.17, 2.27, 2.44, 2.46], "Cl": [2.25]}, "next_atom_beyond_those_A": 2.77, "Voronoi_volume_A3": 11.2, "Bader_charge_e": 1.95}, "top_over_its_two_ends_eV": {"r²SCAN": [0.74, 1.02]}, "top_over_the_lowest_form_eV": {"r²SCAN": 2.71}}, {"hop": 4, "between_forms": ["G", "C"], "atoms_that_move_A": [["N", 1.9], ["Cl", 1.79], ["Ta", 0.97]], "Cl_at_the_top": {"height_A": 0.06, "neighbours_A": {"N": [2.22, 2.37, 2.53], "Ta": [2.3, 2.31, 2.4]}, "next_atom_beyond_those_A": 3.06, "Voronoi_volume_A3": 13.3, "Bader_charge_e": -0.73}, "top_over_its_two_ends_eV": {"r²SCAN": [0.6, 2.06]}, "top_over_the_lowest_form_eV": {"r²SCAN": 2.94}}, {"hop": 5, "between_forms": ["H", "D"], "atoms_that_move_A": [["Ta", 1.87], ["Cl", 1.72], ["N", 0.9]], "Cl_at_the_top": {"height_A": 0.16, "neighbours_A": {"Ta": [2.2, 2.38, 2.6], "N": [2.21, 2.61, 2.69]}, "next_atom_beyond_those_A": 2.85, "Voronoi_volume_A3": 13.6, "Bader_charge_e": -0.71}, "top_over_its_two_ends_eV": {"r²SCAN": [0.24, 1.51]}, "top_over_the_lowest_form_eV": {"r²SCAN": 3.2}}], "lowest_route_along_[1-100]": {"hops_in_a_repeat": 14, "repeat_A": {"[1-100]": 5.09, "[11-2-6]": 0.0}, "highest_hop": 4, "migration_barrier_eV": {"r²SCAN": 2.94, "PBEsol": 2.6, "RPBE": 2.46}}, "lowest_route_along_[11-2-6]": {"hops_in_a_repeat": 5, "repeat_A": {"[1-100]": 2.54, "[11-2-6]": 3.24}, "highest_hop": 5, "migration_barrier_eV": {"r²SCAN": 3.2, "PBEsol": 2.99, "RPBE": 2.68}}}], "result": {"in the perfect crystal": {"migration_barrier_eV": {"r²SCAN": 4.17, "PBEsol": 3.6, "RPBE": 3.66}}, "along [1-100]": {"migration_barrier_eV": {"r²SCAN": 2.94, "PBEsol": 2.6, "RPBE": 2.46}}, "along [11-2-6]": {"migration_barrier_eV": {"r²SCAN": 3.2, "PBEsol": 2.99, "RPBE": 2.68}}, "segregation_energy_eV_negative_if_bound": {"r²SCAN": -4.15, "PBEsol": -4.1, "RPBE": -4.07}, "easiest_top_over_the_lowest_state_in_the_perfect_crystal_eV": {"r²SCAN": -1.21, "PBEsol": -1.5, "RPBE": -1.61}, "easiest_direction_less_the_perfect_crystal_eV": {"r²SCAN": -1.24, "PBEsol": -1.0, "RPBE": -1.2}, "agreement": "The methods agree on the sign. In r²SCAN, PBEsol and RPBE the migration barrier is lower along the boundary. They span 0.24 eV, or 19% of the largest.", "with_the_segregation_energy_counted": {"about": "That difference plus the segregation energy is the change in the activation energy of the flux that this defect carries, while it's dilute and in equilibrium with the perfect crystal. A strongly bound one soon fills its sites, and then gains less. Another defect may carry more.", "easiest_direction_less_the_perfect_crystal_eV": {"r²SCAN": -5.38, "PBEsol": -5.1, "RPBE": -5.27}, "agreement": "The methods agree on the sign. In r²SCAN, PBEsol and RPBE that flux has a lower activation energy along the boundary. They span 0.28 eV, or 5% of the largest."}, "log10_rates": {"about": "The common logarithm of (kT/h) exp(−E/kT), per second, with that migration barrier as E. The prefactor is assumed, and entropies and correlation are left out, so it may be off by a few powers of ten. It's for a defect that is already there.", "at_100_C": {"easiest direction": {"r²SCAN": -26.8, "PBEsol": -22.2, "RPBE": -20.3, "spread": 6.5}, "perfect crystal": {"r²SCAN": -43.4, "PBEsol": -35.7, "RPBE": -36.5, "spread": 7.7}}, "at_400_C": {"easiest direction": {"r²SCAN": -8.9, "PBEsol": -6.3, "RPBE": -5.3, "spread": 3.6}, "perfect crystal": {"r²SCAN": -18.1, "PBEsol": -13.8, "RPBE": -14.3, "spread": 4.3}}}}, "structures": {"of": "Cl as an interstitial, at the boundary, relaxed in r²SCAN", "cell_A": [[5.0862, 6.4738, 0.0], [-5.0862, 6.4738, 0.0], [0.0, 0.0, 29.3503]], "boundary_at_z_A": 14.68, "symbols": "N Ta N N Ta N Ta N N Ta N Ta N N Ta N Ta N N Ta Ta N Ta N Ta N Ta N Ta N Ta N Ta N Ta N Ta N Ta N Ta N Ta N Ta N Ta N Ta N Ta N Ta N Ta N Ta N Ta Ta N Ta N Ta N Ta N Ta N Ta N Ta N Ta N Ta N Ta N Ta N Ta N Ta N Ta N Ta N Ta N Ta N Ta N Ta N Ta Ta N Ta N Ta N Ta N Ta N Ta N Ta N Ta N Ta N Ta N Ta N Ta N Ta N Ta N Ta N Ta N Ta N Ta N Ta N Ta Ta N Ta N Ta N Ta N Ta N Ta N Ta N Ta N Ta N Ta N Ta N Ta N Ta N Ta N Ta N Ta N Ta N Ta N Ta N Ta Cl", "lowest_form_A": [[0.0, 4.42, 0.0], [1.46, 3.14, 0.83], [-0.19, 1.8, 1.52], [0.19, 1.8, 27.83], [-1.46, 3.14, 28.52], [-2.54, 7.65, 0.0], [-1.08, 6.38, 0.83], [-2.73, 5.04, 1.52], [-2.36, 5.04, 27.83], [-4.0, 6.38, 28.52], [2.54, 7.65, 0.0], [4.0, 6.38, 0.83], [2.36, 5.04, 1.52], [2.73, 5.04, 27.83], [1.08, 6.38, 28.52], [-0.0, 10.89, 0.0], [1.46, 9.62, 0.83], [-0.19, 8.28, 1.52], [0.19, 8.28, 27.83], [-1.46, 9.62, 28.52], [-1.03, 3.8, 2.06], [-0.19, 5.76, 2.73], [1.51, 4.48, 3.39], [-0.19, 3.18, 4.04], [-1.03, 5.14, 4.68], [-0.19, 0.61, 5.34], [-1.04, 2.57, 5.98], [-0.19, 4.52, 6.63], [1.5, 3.23, 7.28], [-0.2, 1.95, 7.93], [-1.05, 3.9, 8.59], [-0.2, 5.85, 9.22], [-1.05, 1.31, 9.87], [-0.22, 3.27, 10.55], [1.47, 1.98, 11.17], [-0.18, 0.65, 11.86], [-1.1, 2.49, 12.47], [0.35, 6.45, 13.96], [1.6, 3.18, 13.83], [0.07, 1.99, 14.75], [-1.43, 3.3, 15.56], [0.2, 4.68, 16.29], [1.06, 2.67, 16.8], [0.22, 0.73, 17.51], [-1.48, 2.0, 18.17], [0.21, 3.28, 18.82], [1.05, 1.34, 19.46], [0.2, 5.86, 20.13], [1.05, 3.9, 20.77], [0.2, 1.95, 21.42], [-1.5, 3.24, 22.07], [0.19, 4.53, 22.72], [1.04, 2.57, 23.37], [0.19, 0.62, 24.02], [1.03, 5.14, 24.67], [0.19, 3.19, 25.31], [-1.51, 4.48, 25.96], [0.19, 5.76, 26.62], [1.03, 3.8, 27.29], [-3.58, 7.04, 2.06], [-2.73, 8.99, 2.73], [-1.03, 7.72, 3.39], [-2.73, 6.42, 4.04], [-3.58, 8.38, 4.68], [-2.73, 3.85, 5.34], [-3.58, 5.8, 5.98], [-2.74, 7.76, 6.63], [-1.04, 6.47, 7.28], [-2.74, 5.18, 7.94], [-3.59, 7.13, 8.58], [-2.76, 9.1, 9.23], [-3.58, 4.57, 9.9], [-2.74, 6.51, 10.54], [-1.07, 5.26, 11.16], [-2.75, 3.94, 11.87], [-3.55, 5.88, 12.58], [-2.79, 7.91, 12.99], [-1.35, 7.22, 14.33], [-2.59, 5.38, 14.7], [-4.05, 6.5, 15.59], [-2.31, 7.86, 16.21], [-1.48, 5.9, 16.86], [-2.31, 3.96, 17.5], [-4.03, 5.24, 18.19], [-2.33, 6.53, 18.82], [-1.49, 4.57, 19.47], [-2.34, 9.1, 20.11], [-1.5, 7.14, 20.77], [-2.35, 5.19, 21.42], [-4.04, 6.48, 22.07], [-2.35, 7.76, 22.72], [-1.5, 5.81, 23.37], [-2.35, 3.85, 24.02], [-1.51, 8.38, 24.67], [-2.35, 6.43, 25.31], [-4.06, 7.72, 25.96], [-2.35, 8.99, 26.62], [-1.51, 7.04, 27.29], [1.51, 7.04, 2.06], [2.35, 8.99, 2.73], [4.06, 7.72, 3.39], [2.35, 6.42, 4.04], [1.51, 8.38, 4.68], [2.35, 3.85, 5.34], [1.5, 5.8, 5.98], [2.35, 7.76, 6.63], [4.04, 6.47, 7.28], [2.35, 5.18, 7.93], [1.5, 7.13, 8.57], [2.35, 9.09, 9.23], [1.49, 4.57, 9.9], [2.34, 6.51, 10.52], [4.06, 5.22, 11.2], [2.32, 3.98, 11.86], [1.51, 5.94, 12.5], [2.35, 7.87, 13.08], [4.04, 6.46, 13.85], [2.68, 5.25, 14.82], [1.11, 6.59, 15.69], [2.76, 7.91, 16.3], [3.6, 5.92, 16.86], [2.75, 3.95, 17.5], [1.05, 5.22, 18.19], [2.75, 6.53, 18.83], [3.59, 4.57, 19.47], [2.75, 9.1, 20.12], [3.59, 7.14, 20.77], [2.74, 5.19, 21.42], [1.04, 6.48, 22.07], [2.74, 7.76, 22.72], [3.58, 5.81, 23.37], [2.73, 3.85, 24.02], [3.58, 8.38, 24.67], [2.73, 6.42, 25.31], [1.03, 7.72, 25.96], [2.73, 8.99, 26.62], [3.58, 7.04, 27.29], [-1.03, 10.27, 2.06], [-0.19, 12.23, 2.73], [1.51, 10.95, 3.39], [-0.19, 9.66, 4.04], [-1.03, 11.61, 4.68], [-0.19, 7.09, 5.33], [-1.04, 9.04, 5.98], [-0.19, 10.99, 6.63], [1.5, 9.71, 7.28], [-0.19, 8.43, 7.92], [-1.05, 10.38, 8.58], [-0.2, 12.32, 9.24], [-1.05, 7.81, 9.85], [-0.19, 9.76, 10.5], [1.47, 8.46, 11.17], [-0.22, 7.24, 11.68], [-1.09, 9.15, 12.42], [-0.17, 11.1, 13.09], [1.44, 9.73, 13.84], [0.19, 8.64, 15.08], [-1.4, 9.87, 15.59], [0.21, 11.16, 16.33], [1.08, 9.19, 16.89], [0.21, 7.2, 17.56], [-1.49, 8.48, 18.16], [0.2, 9.77, 18.84], [1.05, 7.81, 19.48], [0.2, 12.34, 20.13], [1.05, 10.38, 20.78], [0.2, 8.43, 21.42], [-1.5, 9.71, 22.07], [0.19, 11.0, 22.72], [1.04, 9.05, 23.37], [0.19, 7.09, 24.02], [1.03, 11.62, 24.67], [0.19, 9.66, 25.31], [-1.51, 10.96, 25.96], [0.19, 12.23, 26.62], [1.03, 10.27, 27.29], [-0.39, 4.44, 13.35]], "top_of_the_easiest_route_A": [[0.0, 4.42, 0.0], [1.46, 3.14, 0.83], [-0.19, 1.8, 1.52], [0.19, 1.8, 27.83], [-1.46, 3.14, 28.52], [-2.54, 7.65, 0.0], [-1.08, 6.38, 0.83], [-2.73, 5.04, 1.52], [-2.36, 5.04, 27.83], [-4.0, 6.38, 28.52], [2.54, 7.65, 0.0], [4.0, 6.38, 0.83], [2.36, 5.04, 1.52], [2.73, 5.04, 27.83], [1.08, 6.38, 28.52], [0.0, 10.89, 0.0], [1.46, 9.62, 0.83], [-0.19, 8.28, 1.52], [0.19, 8.28, 27.83], [-1.46, 9.62, 28.52], [-1.04, 3.8, 2.06], [-0.2, 5.75, 2.72], [1.5, 4.47, 3.38], [-0.2, 3.18, 4.03], [-1.05, 5.13, 4.68], [-0.2, 0.61, 5.32], [-1.06, 2.56, 5.97], [-0.21, 4.51, 6.62], [1.48, 3.22, 7.26], [-0.22, 1.94, 7.91], [-1.08, 3.89, 8.57], [-0.23, 5.84, 9.22], [-1.09, 1.32, 9.86], [-0.25, 3.25, 10.49], [1.44, 1.97, 11.13], [-0.27, 0.7, 11.82], [-1.08, 2.63, 12.52], [-0.04, 4.42, 12.87], [1.46, 3.25, 13.75], [0.01, 2.0, 14.66], [-1.39, 3.16, 15.64], [0.29, 4.67, 16.4], [1.13, 2.68, 16.83], [0.24, 0.74, 17.56], [-1.45, 2.0, 18.22], [0.25, 3.29, 18.85], [1.08, 1.35, 19.48], [0.23, 5.87, 20.15], [1.07, 3.91, 20.79], [0.22, 1.96, 21.44], [-1.48, 3.25, 22.09], [0.21, 4.53, 22.73], [1.06, 2.58, 23.38], [0.2, 0.62, 24.03], [1.05, 5.14, 24.68], [0.2, 3.19, 25.32], [-1.51, 4.48, 25.97], [0.19, 5.76, 26.63], [1.03, 3.8, 27.29], [-3.58, 7.03, 2.06], [-2.74, 8.99, 2.72], [-1.04, 7.71, 3.38], [-2.74, 6.42, 4.03], [-3.59, 8.37, 4.67], [-2.75, 3.84, 5.32], [-3.6, 5.8, 5.97], [-2.76, 7.75, 6.62], [-1.06, 6.46, 7.27], [-2.76, 5.17, 7.92], [-3.62, 7.12, 8.56], [-2.78, 9.08, 9.2], [-3.61, 4.55, 9.86], [-2.77, 6.5, 10.51], [-1.06, 5.2, 11.21], [-2.8, 3.95, 11.84], [-3.71, 5.89, 12.43], [-2.82, 7.89, 13.0], [-1.06, 7.46, 14.19], [-3.61, 5.22, 14.33], [-4.14, 6.54, 15.57], [-2.25, 7.89, 16.14], [-1.4, 5.92, 16.92], [-2.28, 3.98, 17.54], [-4.01, 5.26, 18.2], [-2.3, 6.55, 18.83], [-1.46, 4.58, 19.5], [-2.31, 9.1, 20.13], [-1.47, 7.15, 20.78], [-2.32, 5.2, 21.44], [-4.02, 6.48, 22.08], [-2.33, 7.77, 22.73], [-1.49, 5.82, 23.38], [-2.34, 3.86, 24.03], [-1.5, 8.38, 24.68], [-2.34, 6.43, 25.32], [-4.05, 7.72, 25.97], [-2.35, 9.0, 26.63], [-1.51, 7.04, 27.29], [1.51, 7.03, 2.06], [2.35, 8.99, 2.72], [4.05, 7.71, 3.38], [2.34, 6.42, 4.03], [1.5, 8.37, 4.68], [2.34, 3.84, 5.32], [1.48, 5.8, 5.97], [2.33, 7.75, 6.62], [4.02, 6.46, 7.26], [2.32, 5.18, 7.91], [1.47, 7.13, 8.57], [2.31, 9.08, 9.22], [1.45, 4.56, 9.86], [2.29, 6.52, 10.52], [3.96, 5.24, 11.12], [2.28, 3.97, 11.78], [1.38, 5.88, 12.55], [2.32, 7.84, 13.1], [3.91, 6.48, 13.77], [2.46, 5.23, 14.58], [1.16, 6.56, 15.62], [2.76, 7.88, 16.35], [3.62, 5.92, 16.91], [2.78, 3.96, 17.51], [1.1, 5.23, 18.22], [2.78, 6.54, 18.87], [3.62, 4.58, 19.5], [2.77, 9.11, 20.15], [3.62, 7.15, 20.79], [2.76, 5.2, 21.44], [1.06, 6.48, 22.09], [2.75, 7.77, 22.73], [3.6, 5.81, 23.38], [2.75, 3.86, 24.03], [3.59, 8.38, 24.68], [2.74, 6.43, 25.32], [1.04, 7.72, 25.97], [2.74, 9.0, 26.63], [3.58, 7.04, 27.29], [-1.04, 10.27, 2.06], [-0.2, 12.23, 2.72], [1.5, 10.95, 3.38], [-0.2, 9.65, 4.03], [-1.05, 11.61, 4.67], [-0.2, 7.08, 5.32], [-1.06, 9.03, 5.97], [-0.21, 10.99, 6.62], [1.48, 9.7, 7.27], [-0.22, 8.41, 7.91], [-1.08, 10.36, 8.55], [-0.23, 12.32, 9.2], [-1.08, 7.78, 9.86], [-0.22, 9.75, 10.45], [1.46, 8.44, 11.18], [-0.26, 7.18, 11.85], [-1.16, 9.2, 12.32], [-0.34, 11.09, 12.94], [1.31, 9.7, 13.77], [0.28, 8.57, 15.18], [-1.39, 9.9, 15.54], [0.16, 11.16, 16.43], [1.11, 9.19, 16.92], [0.26, 7.2, 17.56], [-1.46, 8.49, 18.16], [0.23, 9.77, 18.86], [1.08, 7.82, 19.5], [0.23, 12.35, 20.14], [1.07, 10.39, 20.79], [0.22, 8.43, 21.44], [-1.48, 9.72, 22.08], [0.21, 11.01, 22.73], [1.06, 9.05, 23.38], [0.2, 7.1, 24.03], [1.05, 11.62, 24.68], [0.2, 9.66, 25.32], [-1.5, 10.96, 25.97], [0.19, 12.23, 26.63], [1.03, 10.28, 27.29], [-1.41, 5.23, 14.62]]}, "notes_on_the_results": {"doubts": ["For Cl as an interstitial, at the boundary: in this narrow cell it can travel through its periodic image, by a closed row of displaced atoms or by leaving a part of itself behind, which is no lone defect's route. Such forms, and the hops whose proposed paths do so, were set aside. ", "For Cl as an interstitial, at the boundary: its lowest form has an atom on another element's site, and might come apart. Such forms weren't sought systematically, so other cells may have one that was missed. In r²SCAN, at the relaxations' settings, it lies 1.36 eV under the lowest relaxed form with none, from which its barriers would be that much lower. The relaxed hops of its routes don't pass that form, so its barriers assume equilibrium between the forms, and leaving it may take more.", "For Cl as an interstitial, at the boundary: its route along [1-100] passes a form with an atom on another element's site, and such routes weren't sought systematically.", "For Cl as an interstitial, at the boundary: its lowest form also has N and Ta of the clean cell over 0.7 Å from any site, as when the guest pushes an atom aside or takes its place.", "For Cl as an interstitial, in the perfect crystal: its lowest form has an atom on another element's site, and might come apart. Such forms weren't sought systematically, so other cells may have one that was missed. In r²SCAN, at the relaxations' settings, it lies 2.86 eV under the lowest relaxed form with none, from which its barriers would be that much lower. Its routes don't pass that form, so its barriers assume equilibrium between the forms, and leaving it may take more.", "For Cl as an interstitial, in the perfect crystal: its lowest form also has N of the clean cell over 0.7 Å from any site, as when the guest pushes an atom aside or takes its place."]}, "run_times": ["search for forms and paths on the learned potential PET-MAD, 2 runs (177 atoms): 3,195 to 8,356 s each on 16 vCPUs (AMD EPYC).", "r²SCAN relaxations of forms, paths and saddles in the DFT code, 28 runs (177 atoms): 29 to 649 s each on one H100.", "force constants on the learned potential PET-MAD, from which DFT's optimiser starts, 18 runs (177 atoms): 41 to 297 s each on 8 vCPUs (AMD EPYC, Intel Xeon).", "search for forms and paths on the learned potential PET-MAD, 21 runs (129 to 177 atoms): 2 to 2,611 s each on 8 vCPUs (AMD EPYC, Intel Xeon).", "r²SCAN single point, with a search for lower electronic states, in the DFT code, 20 runs (129 to 433 atoms): 38 to 130 s each on one H100.", "PBEsol stresses of the perfect crystal, for its lattice, in the DFT code (2 atoms): 7 s on 16 vCPUs (AMD EPYC).", "PBEsol single point, with a search for lower electronic states, in the DFT code, 5 runs (129 to 177 atoms): 26 to 39 s each on one H100.", "RPBE stresses of the perfect crystal, for its lattice, in the DFT code (2 atoms): 10 s on 16 vCPUs (AMD EPYC).", "RPBE single point, with a search for lower electronic states, in the DFT code, 5 runs (129 to 177 atoms): 25 to 40 s each on one H100.", "r²SCAN single point, with a search for lower electronic states, in the DFT code, 2 runs (128 to 176 atoms): 491 to 1,154 s each on 16 vCPUs (AMD EPYC, Intel Xeon).", "PBEsol single point, with a search for lower electronic states, in the DFT code, 2 runs (128 to 176 atoms): 308 to 2,085 s each on 16 vCPUs (AMD EPYC, AMD EPYC 9755).", "RPBE single point, with a search for lower electronic states, in the DFT code, 2 runs (128 to 176 atoms): 261 to 969 s each on 16 vCPUs (AMD EPYC, Intel Xeon 6975P-C).", "r²SCAN relaxations of forms, paths and saddles in the DFT code, 5 runs (129 atoms): 402 to 2,371 s each on 8 vCPUs (AMD EPYC 9755).", "r²SCAN relaxation (129 atoms): 446 s on 8 vCPUs (AMD EPYC 9755).", "r²SCAN relaxation (433 atoms): 37 s on one H100."]}